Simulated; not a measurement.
{"formula": "CaYAgGe", "space_group": "F-43m", "property": "Bader charges", "method": {"name": "r²SCAN, with Bader's analysis of the density", "program": "our DFT code", "known_error": "In our tests on over 100 crystals, our DFT code's and VASP's mean charges of an element differed by 0.01 e in the median, and by about 0.3 e at most, in perchlorates, where our DFT code's match a calculation with all the electrons."}, "notes": ["A Bader charge is not an oxidation state: in a salt it's usually smaller, and in an alloy it also counts how the atoms share the space.", "Our own script averages the atoms' charges, and gives any maximum of the density on a bond between two like atoms of a non-metal or metalloid to those atoms.", "Electrons between the atoms, as in an electride, count as an atom's unless the density has a maximum there."], "structure": {"cell": {"a": 7.203}, "sites": [["Ca", "4a", 0, 0, 0], ["Y", "4b", 0.5, 0.5, 0.5], ["Ag", "4c", 0.25, 0.25, 0.25], ["Ge", "4d", 0.75, 0.75, 0.75]], "relaxed_in": "r²SCAN", "starting_structure": "a calculated one from the Alexandria database"}, "values": {"mean_charges_e": {"Ca": 1.33, "Y": 1.6, "Ag": -1.17, "Ge": -1.76}, "mean_basin_volumes_Å3": {"Ca": 13.8, "Y": 17.4, "Ag": 29.0, "Ge": 33.2}}, "ground_state": {"method": "r²SCAN", "program": "our DFT code", "energy_above_hull_meV_per_atom": 109, "magnetic_order": "none"}, "run_times": {"this_property": ["Our DFT code, r²SCAN single point with Bader charges (4 atoms, 13×13×13 k-mesh): 12 s on 4 vCPUs (AMD EPYC)."]}}